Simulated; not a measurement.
{"formula": "SnO2", "space_group": "P4_2/mnm", "property": "point defect", "of": {"defect": "Pb on Sn's site"}, "method": {"name": "DD-RSH-CAM supercell at one k-point, with the atoms relaxed from where r²SCAN left them after a search in PBEsol, and corrected for its size, with r²SCAN's changes of energy in a larger supercell of 144 atoms", "program": "VASP 6.6.1, with our DFT code for the band gap and the permittivities, and pydefect 0.10.1 for the correction", "known_error": "This sort of defect wasn't checked systematically, but donors' levels deeper than 0.1 eV were 0.4 eV from measured ones on average, and anion vacancies' 0.2 eV; those tests had no larger supercell and no relaxation in the hybrid. This method failed a later check on impurities of many sorts, though it would have passed without the cases in Ge. It missed 6 of 24 measured levels, and we allowed at most a fifth. With each missed one put at a band edge, it was off by 19% of the gap on average, and a guess of mid-gap by 28%. That leaves out 82 more, which it hadn't settled or hadn't been run for. Of the 17 in hosts other than Ge it missed 3, and was off by 14%, against that guess's 25%."}, "notes": ["Charges from +2 to −2 were calculated, in a supercell of 72 atoms whose images lie 9.5 Å apart. There, at one mean-value k-point, away from Γ, VASP relaxed 19 defect structures with PBEsol, and then, with r²SCAN, the best at each charge that the defect held. A relaxation stops, often at its first step in the second functional, once it is predicted to gain under 4 meV more in the first or 8 meV in the second, and that gain is counted. One that runs out of steps may have up to 50 meV left. The size correction (after Kumagai and Oba) uses a static permittivity of 9.6 to 11.9 by axis.", "An electron that might trap itself beside it wasn't sought. This Pb has no valence electron left to give once the defect's charge is 0, so at +2 the further holes are on the host's atoms. Only the nearest neighbours are listed, so longer bonds may be left out.", "In our tests on nine oxides of Zn, Cd or main-group metals, DD-RSH-CAM's gap was always wider than the measured one, by 0.7 eV on average. So this gap may be too wide, and levels may lie nearer one edge or both than is given.", "The remaining notes are on the crystal's structure and ground state.", "The gap of an oxide of Zn, Cd, In or tetravalent Sn in r²SCAN is often half the real one."], "caution": "Some of these results are doubtful; see the notes after them.", "values": {"host_band_gap_eV": 4.15, "stable_charges": null, "transition_levels": [{"charges": "+2/+1", "above_valence_band_eV": null, "below_conduction_band_eV": null}, {"charges": "+1/0", "above_valence_band_eV": null, "below_conduction_band_eV": null}]}, "structure": {"cell": {"a": 4.76, "c": 3.201}, "sites": [["Sn", "2a", 0, 0, 0], ["O", "4f", 0.3059, 0.3059, 0]], "relaxed_in": "r²SCAN", "starting_structure": "a measured one from the Crystallography Open Database"}, "ground_state": {"method": "r²SCAN", "program": "our DFT code", "energy_above_hull_meV_per_atom": 0, "magnetic_order": "none"}, "notes_on_the_results": {"notes": ["VASP then relaxed the perfect cell and three of the defect's structures in DD-RSH-CAM, on the same lattice. The perfect cell's atoms moved by up to 0.01 Å, which gained 0.01 eV, and the defect's structures were given the same moves beforehand. The valence-band top is the perfect cell's highest level, moved by r²SCAN's step from its k-point to the true top. The gap of 4.15 eV is DD-RSH-CAM's by our DFT code on r²SCAN's structure, plus the 0.01 eV by which relaxing widened it at the cell's k-point. These values leave out spin–orbit coupling, which hardly changes the ground state's gap. DD-RSH-CAM's share of exact exchange falls from 100% at short range to 24% at long range, which is the inverse of the crystal's electronic permittivity, and is half way between at 0.3 Å.", "The study in r²SCAN has these doubts. A hole traps itself beside it by 0.06 eV, and in the perfect crystal by 0.19 eV, so the defect hardly binds it, and the energy and levels at a charge of +1 aren't counted. The hybrid started only from its structures, so a level beside a charge of +1 isn't settled here either.", "With r²SCAN, VASP also relaxed the states that are stable or nearly so in a larger supercell, of 144 atoms whose images lie 13.5 Å apart, and corrected them likewise. That changed their energies by −0.01 eV at +1 and 0.00 eV at 0. DD-RSH-CAM wasn't run in that cell, and its energies at those charges are given the same changes.", "As the Fermi level rises through the gap, the defect's charge seems to go from +2 to +1, then 0. (+2/+1) isn't settled, and came out 0.27 eV above the valence-band top and 3.87 eV below the conduction-band bottom. (+1/0) isn't settled, and came out 1.11 eV above the valence-band top and 3.03 eV below the conduction-band bottom. No negative state was found to be stable in the gap.", "Counting from the valence-band top, the study from r²SCAN's energies, in HSE06's gap of 2.8 eV, has (+1/0) at 0.06 eV. That puts (+1/0) 2.78 eV below HSE06's conduction-band bottom. That study's energy at a charge of +1 isn't plain r²SCAN's, whose self-interaction tends to spread a carrier. The trapped hole's energy is taken from its orbital, as calculated in the same structure without that carrier. Not all of that study's levels are settled.", "At a charge of 0, it has 6 O at 2.12 Å, where Sn had 6 O at 2.06 Å. At a charge of +1, with one unpaired electron and 87% of the atoms' spin on one O, it has 6 O at 2.04 to 2.28 Å, where Sn had 6 O at 2.06 Å. At a charge of +2, it has 6 O at 2.02 to 2.40 Å, where Sn had 6 O at 2.06 Å, and lies 0.4 Å off the site, and one O atom has moved 1.2 Å off its site, and two O have formed a bond of 1.47 Å.", "The defect's own relaxation in DD-RSH-CAM gained 0.14 eV at +2, 0.19 eV at +1 and 0.02 eV at 0.", "The following capture's numbers are only for information, and aren't settled, since its level isn't. At a charge of +1 the defect can capture an electron from the conduction-band bottom, which frees 3.03 eV. The atoms then move, by 3.3 amu^½ Å in mass-weighted distance, and give 1.30 eV to phonons, so the emission peaks at 1.73 eV. Of that relaxation, 0.32 eV is the correction for the cell's size, mostly for the ions' polarisation beyond it. The motion and its forces are only those within the cell. By the forces that set off that motion, the phonons' mean energy is 49 meV, and so the Huang–Rhys factor is 27. That makes the band 0.59 eV wide at half its height in the cold, and 0.69 eV at 300 K. The two states' parabolas cross 0.58 eV up, which is the classical barrier to capture without light. Any error in DD-RSH-CAM's gap passes into these energies.", "Spin–orbit coupling is left out, and could move a level in the 6p shell of Pb by half an eV or more, though hardly one in its 6s shell. That near the valence-band top, and at so high a charge, (+2/+1) may not lie in the gap at all, given the error of the correction for the cell's size.", "The functionals r²SCAN and HSE06 agree that this defect stays neutral, with no donor or acceptor level. Further charges may be stable in HSE06. The defect has no settled list of charges in DD-RSH-CAM. No level has a value in two of them. These results aren't independent: each hybrid starts from r²SCAN's structures and spins and tries no other charge, and r²SCAN takes HSE06's band edges.", "Across a series of dopants on Sn's site in this crystal, r²SCAN, HSE06 and DD-RSH-CAM only partly agree on the trend of the levels that all three give as values. Among 12 dopants, 15 pairs of those levels have the same charges and lie at least 5% of the gap apart in some functional, and all three put 10 of these pairs in the same order. That leaves out any level that one of them doesn't settle, on which they may agree less. On whether a dopant can turn positive, negative, both or neither anywhere in the gap, they agree for 8 of the 12 whose stable charges all three give."]}, "run_times": {"this_property": ["Our DFT code, r²SCAN DFPT permittivity and Born charges with their ground state (6 atoms, 192 k-points, further k-points of its own for the field's response): 23 s on 4 vCPUs (Intel Xeon 6975P-C).", "Our DFT code, RPA@r²SCAN dielectric matrix at one q-point with its ground state (6 atoms, 8 k-points, 651 empty bands, 150 eV screening cutoff): 4 s on 4 vCPUs (AMD EPYC).", "Our DFT code, DD-RSH-CAM single point (6 atoms, 175 k-points): 8 s on 16 vCPUs (AMD EPYC).", "Our DFT code, r²SCAN single point (6 atoms, 175 k-points): 2 s on 4 vCPUs (AMD EPYC).", "Our DFT code, HSE06 single point (6 atoms, 175 k-points): 9 s on 16 vCPUs (AMD EPYC).", "Our DFT code, r²SCAN single point with band energies (6 atoms, 250 k-points, bands at 4 k-points): 5 s on 4 vCPUs (AMD EPYC).", "Our DFT code, r²SCAN DFPT Γ-point phonons, permittivity and Born charges with their ground state (6 atoms, 192 k-points, further k-points of its own for the field's response): 4 s on one H100 GPU.", "pydefect, finite-size charge corrections, 24 runs: 2 to 6 s each on 4 vCPUs (AMD EPYC), summing to 74 s.", "Its runs, timed or not, include those on the perfect crystal, and the semilocal search for the defect's structures."]}}